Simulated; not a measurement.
{"formula": "Y3InO6", "space_group": "Cmc2_1", "property": "relaxed structure and formation energy", "method": {"name": "r²SCAN", "program": "dft", "known_error": "On oxides and halides in our tests, it missed measured formation enthalpies by 0.07 eV per atom and volumes by 1% on average. Its competing phases and elements may have used one too. Put on one zero, their energies agreed within 0.13 meV per atom in nine of ten, but about one magnetic run in fifty ended in another state."}, "notes": ["A learned potential took the relaxation's first steps, and DFT finished it. No distortion of lower symmetry was looked for, except any that an order of spins or orbitals brings, so the crystal may be unstable against one.", "The hull is built from a list of measured and predicted phases of these elements, in the same method. Most of those were relaxed by a learned potential and then loosely by DFT, which in a few left the potential's cell as it was.", "In our tests the cohesive energies of 22 transition metals missed by 0.4 eV per atom on average, and a compound carries its elements' errors in proportion.", "A label such as Y1 counts that element's sites, in the structure's order.", "The formation energy is relative to hcp Y (ferromagnetic in r²SCAN, unlike the real metal; the moments lower that metal by about 40 meV per Y atom), tetragonal In and O₂ molecules.", "The gap in r²SCAN is typically 20 to 30% too narrow, by our tests."], "values": {"formation_energy_eV_per_atom": -3.309, "energy_above_hull_meV_per_atom": 57, "cohesive_energy_eV_per_atom": 6.49, "band_gap_eV": 3.05, "gap_is_direct": false, "least_direct_gap_eV": 3.15, "density_g_per_cm3": 5.76, "volume_Å3_per_atom": 13.76, "magnetic_order": "none", "dimensions_of_bonding": 3, "is_polar": true, "nearest_neighbours_Å": {"In–O": 2.02, "Y–O": 2.23}, "neighbours": {"Y1 and Y2": "7 O at 2.23 to 2.62 Å", "In": "5 O (4 at 2.02 to 2.10 and 1 at 2.76 Å)", "O1 and O4": "1 In at 2.02 to 2.08 Å and 3 Y at 2.25 to 2.43 Å", "O2": "2 In at 2.10 and 2.76 Å and 4 Y (2 at 2.48 and 2 at 2.62 Å)", "O3": "4 Y at 2.23 to 2.32 Å"}, "shortest_distances_of_other_pairs_Å": {"Y–In": 3.31, "Y–Y": 3.5}, "lowest_mixture_of_other_formulas": [{"formula": "Y2O3", "space_group": "Ia-3", "share_of_atoms": 0.75, "formation_energy_eV_per_atom": -3.871, "structure_is_from": "the Materials Project"}, {"formula": "In2O3", "space_group": "Ia-3", "share_of_atoms": 0.25, "formation_energy_eV_per_atom": -1.851, "structure_is_from": "the Materials Project"}], "energy_above_that_mixture_meV_per_atom": 57}, "measured": ["Measured on Y1.5In0.5O3 (alloy, Ia-3): band gap 4.7 eV (film, UV-vis transmission)."], "structure": {"cell": {"a": 8.9, "b": 11.124, "c": 5.56}, "sites": [["Y", "4a", 0, 0.1009, 0], ["Y", "8b", 0.1969, 0.3927, 0.0539], ["In", "4a", 0, 0.3209, 0.5692], ["O", "4a", 0, 0.2806, 0.2146], ["O", "4a", 0, 0.4756, 0.7862], ["O", "8b", 0.1608, 0.0187, 0.2756], ["O", "8b", 0.1637, 0.2349, 0.7743]], "relaxed_in": "r²SCAN", "before_relaxation": {"source": "a calculated one from the Alexandria database", "space_group": "Cmc2_1", "cell": {"a": 8.986, "b": 11.265, "c": 5.611}, "sites": [["Y", "4a", 0, 0.1005, 0], ["Y", "8b", 0.1963, 0.3936, 0.0533], ["In", "4a", 0, 0.3172, 0.5696], ["O", "4a", 0, 0.2813, 0.2123], ["O", "4a", 0, 0.4741, 0.7785], ["O", "8b", 0.1606, 0.0187, 0.2754], ["O", "8b", 0.1649, 0.2334, 0.7759]]}}, "notes_on_the_results": {"notes": ["Through its 7 O, Y1 shares edges with 8 Y and 1 In, and corners with 2 Y and 1 In. Through its 7 O, Y2 shares a face with 1 Y, edges with 5 Y and 3 In, and corners with 5 Y and 1 In. Through its 5 O, In shares edges with 7 Y, and corners with 3 Y and 2 In (In–O–In 180°).", "Another structure of this formula, one built by analogy in space group R-3, lies 49 meV per atom below the crystal. That structure has a formation energy of −3.358 eV per atom and 14.5 Å³ per atom, and is listed with 20 atoms in its primitive cell. On its own mesh of k-points, that structure's gap is 4.2 eV in r²SCAN.", "The relaxed crystal is itself among the listed phases, one built by analogy.", "No moments survive from a start with parallel spins.", "The band gap is indirect, from a point near k = (0.08, 0.67, 0) to Γ. The least direct gap lies at Γ. Here k is in the reciprocal axes of the conventional cell."]}, "run_times": {"relaxation_and_ground_state": ["The learned potential PET-MAD, first guess at the structure, which DFT may not use (20 atoms): 16 s on 4 vCPUs (AMD EPYC).", "r²SCAN single point (20 atoms, 36 k-points, spin-polarised): 24 s on 4 vCPUs (AMD EPYC).", "r²SCAN single point (20 atoms, 180 k-points): 12 s on 16 vCPUs (AMD EPYC).", "r²SCAN relaxation (20 atoms, 36 k-points, 5 steps): 28 s on 4 vCPUs (AMD EPYC).", "r²SCAN single point with band energies (20 atoms, 36 k-points, bands at 57 k-points): 15 s on 16 vCPUs (AMD EPYC).", "r²SCAN single point with band energies (20 atoms, 36 k-points, bands at 17 k-points): 22 s on 4 vCPUs (AMD EPYC).", "Together these used 13 vCPU-minutes."]}}